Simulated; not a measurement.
{"material": "amorphous SiO₂/largely crystalline HfO₂ with an oxide layer of 75% Be and 25% Th", "family": "dipole layers between amorphous silica and largely crystalline hafnia", "design": {"dopant": "Be", "codopant": "Th", "share": 25}, "added_cations_1e14_per_cm2": {"Be": 5.44, "Th": 1.81}, "method": "Learned potentials made this structure. NEP89 quenched the two films, and PET-MAD relaxed them, and then, with every mass set to 25 u, melted the middle of the stack at 5000 K, held it at 3200 K for 4.5 ps, cooled it to 1400 K in 9 ps and then to 100 K, and relaxed it. r²SCAN at 500 eV (PAW, Γ point, dipole correction) then relaxed it for up to 12 steps, towards 0.12 eV/Å. Atoms tagged 0 stayed where the potentials put them, and those tagged 2 moved as one body. The undoped stacks' and crystalline oxides' values were calculated beforehand in the DFT code, with the same PAW files. A threshold shift is the vacuum step of a blank, which is the same stack with a layer of HfO₂, less this stack's.", "check_against_measurements": "This method missed its check: for six elements, differences between mean shifts were 0.32 V off, where 0.25 was allowed and predicting no change gives 0.44. That supports a large change's direction, and not its size. The other quantities are unchecked. No measured shift was compared for Be. No measured shift was compared for Th.", "limits": "There is no silicon channel, gate metal or fixed charge, and the layer was put at the interface by hand. The potentials have no explicit long-range electrostatics. PET-MAD's energies favour large dipoles more than r²SCAN's do, so it probably exaggerates differences between layers. The slab's free faces can set its gap. The melt's height is fixed by an assumed volume for each oxide, which the added thickness mostly repeats.", "note": "This is one small glass. Its step scatters from glass to glass by 0.6 to 1.2 V, depending on the layer, so only the mean of many is a prediction. A state's shares are as the DFT code divides it among the atoms, and another division would give other shares.", "zero_of_the_shifts": "The blank only adds HfO₂ to HfO₂, which should shift nothing, yet its vacuum step lies 0.26 ± 0.05 V from that of the stack with no layer, for an unknown cause. So the zero of these shifts is unsure by about that much, and those from the blank were mostly more negative than the measured ones. This layer's mean shift is negative from the blank and positive from the stack with no layer, so the calculation doesn't show which way it moves a threshold.", "threshold_shift_of_all_cells_V": {"mean": -0.109, "standard_error": 0.065, "cells": 127, "mean_from_the_stack_with_no_layer": 0.157}, "r2SCAN": {"vacuum_step_hafnia_less_silica_eV": -1.804, "slab_gap_eV": 3.853, "highest_filled_state_shares": {"O": 0.96, "Si": 0.03, "Hf": 0.01, "Be": 0.0, "Th": 0.0}, "lowest_empty_state_shares": {"O": 0.42, "Si": 0.0, "Hf": 0.4, "Be": 0.0, "Th": 0.17}, "threshold_shift_V": 1.037, "largest_force_left_eV_per_angstrom": 0.088, "dopants": {"Be": {"effective_coordination_number": 2.99, "oxygen_bond_angstrom": 1.547, "share_of_its_oxygens_on_Si": 0.56, "share_of_its_oxygens_on_Hf": 0.56}, "Th": {"effective_coordination_number": 6.56, "oxygen_bond_angstrom": 2.391, "share_of_its_oxygens_on_Si": 0.27, "share_of_its_oxygens_on_Hf": 0.8}}, "Si_O_Si_bridges": 40, "oxygens_on_one_Si": 16, "O_O_bonds": 0}, "structure_from_the_learned_potentials": {"cell_angstrom": [10.5, 10.5, 28.0], "elements": "O Si Si O O Si Si O O Si O O O O O O Si Si O O O O O Si O O O O O Si O O Si Si Si O O O O O Si O Si O O Si O Si O O O O O O Si Si Si O Si O Si O O O O O Si Si Si O O O O O Hf O O O O O Hf O Hf O Hf O O O O Hf O O O O O Hf O Hf Hf O Hf O O Hf Hf O O O O Hf O O Hf O O Hf Hf O Hf Hf O Hf Hf O O O Hf O O O O Hf O Hf O O Hf Hf O O O O O O O O O Be O Th Be Be Be O O O Th Be O O O Be", "tags": "100010010110110111110011000011111010011100101100100110011100101100100111222212212121221211222221122221211212112212211212111111212112211222111111111111111111111111", "positions_angstrom": [[2.058, 6.48, 10.399], [0.858, 0.258, 6.492], [0.683, 7.931, 6.144], [0.767, 7.976, 7.774], [8.696, 2.778, 10.587], [5.648, 7.048, 6.398], [1.409, 3.101, 6.557], [3.922, 5.343, 12.39], [6.904, 7.275, 5.346], [3.941, 1.301, 11.442], [10.147, 10.219, 11.963], [8.52, 2.298, 8.019], [4.714, 2.545, 12.191], [1.027, 2.771, 10.712], [2.857, 6.079, 7.864], [2.88, 0.608, 12.46], [2.709, 4.715, 13.338], [6.436, 0.138, 10.406], [9.019, 5.662, 12.068], [2.077, 8.977, 9.97], [10.346, 3.455, 6.299], [1.143, 9.414, 5.61], [5.327, 5.507, 16.472], [0.057, 8.747, 17.845], [4.306, 6.373, 5.743], [8.108, 4.556, 6.798], [7.948, 8.412, 7.431], [8.141, 2.042, 5.546], [8.577, 7.99, 11.216], [7.683, 2.623, 9.384], [9.754, 5.203, 14.746], [2.254, 9.001, 14.63], [4.786, 6.442, 11.496], [8.178, 8.204, 5.81], [9.16, 9.49, 10.959], [1.36, 10.481, 8.015], [1.685, 6.778, 5.616], [3.31, 1.669, 10.014], [6.25, 9.388, 9.4], [1.376, 9.444, 17.148], [8.206, 0.493, 6.1], [6.148, 6.028, 7.547], [5.883, 2.62, 13.319], [6.993, 0.261, 7.195], [4.047, 9.619, 16.547], [2.294, 7.898, 11.176], [1.627, 2.932, 8.144], [8.802, 3.104, 6.623], [9.933, 9.417, 9.527], [5.395, 8.51, 7.128], [6.852, 3.969, 9.049], [1.289, 8.173, 12.356], [4.578, 6.225, 9.907], [9.749, 0.4, 6.614], [2.838, 5.842, 6.27], [2.201, 2.838, 9.649], [7.986, 6.508, 11.017], [5.639, 3.518, 14.694], [6.639, 9.308, 7.863], [1.596, 1.596, 5.924], [10.116, 5.106, 13.128], [2.412, 4.269, 5.984], [5.121, 0.128, 11.381], [6.486, 1.546, 9.652], [9.667, 7.594, 5.621], [8.064, 9.692, 5.105], [3.112, 5.729, 9.412], [0.899, 9.18, 8.865], [7.376, 5.182, 8.115], [8.069, 6.068, 9.426], [2.177, 3.145, 13.108], [3.087, 4.179, 9.756], [4.588, 6.523, 21.084], [4.258, 8.272, 22.894], [3.11, 10.023, 22.469], [7.067, 4.773, 22.848], [10.053, 3.794, 17.089], [9.511, 8.276, 22.892], [7.11, 10.026, 20.889], [3.675, 7.165, 18.054], [0.446, 1.273, 21.362], [6.997, 10.486, 16.707], [5.703, 4.772, 21.37], [6.782, 7.46, 16.369], [3.113, 3.022, 22.466], [1.815, 4.778, 22.845], [6.546, 8.988, 14.13], [7.116, 6.517, 20.887], [0.309, 1.508, 19.228], [6.986, 10.241, 18.772], [4.586, 3.023, 21.076], [4.584, 10.026, 21.084], [9.837, 6.526, 21.079], [1.814, 1.273, 22.835], [9.51, 4.778, 22.895], [2.952, 0.77, 16.744], [3.278, 1.082, 14.836], [8.366, 6.523, 22.472], [5.701, 1.275, 21.373], [9.508, 1.269, 22.89], [8.364, 3.024, 22.477], [8.28, 1.336, 18.996], [1.86, 3.027, 20.882], [6.59, 1.904, 15.917], [2.142, 6.202, 18.812], [7.116, 3.024, 20.89], [1.308, 2.123, 16.584], [9.836, 3.027, 21.086], [3.246, 4.789, 14.838], [7.82, 8.985, 15.541], [9.83, 10.023, 21.074], [7.069, 8.273, 22.84], [4.746, 2.944, 18.536], [1.86, 10.02, 20.881], [1.865, 6.522, 20.882], [1.418, 3.007, 18.473], [6.265, 6.444, 18.144], [4.255, 1.278, 22.894], [0.589, 9.653, 13.58], [3.112, 6.522, 22.47], [8.188, 5.697, 17.915], [10.344, 2.65, 15.207], [9.9, 5.828, 16.677], [0.491, 4.757, 19.238], [4.672, 1.988, 16.774], [9.498, 9.125, 14.543], [0.451, 4.777, 21.367], [6.259, 8.319, 19.038], [1.817, 8.275, 22.839], [8.6, 1.976, 15.517], [1.341, 6.378, 16.913], [8.364, 10.022, 22.471], [7.067, 1.277, 22.849], [2.87, 8.007, 16.304], [5.662, 1.181, 19.25], [4.257, 4.769, 22.889], [0.45, 8.277, 21.364], [5.699, 8.274, 21.37], [3.021, 1.757, 18.589], [4.341, 7.496, 14.995], [5.818, 4.719, 19.235], [0.634, 7.876, 19.107], [9.357, 9.769, 18.3], [7.304, 3.056, 12.795], [3.907, 7.866, 11.798], [7.836, 10.424, 11.121], [10.024, 3.42, 12.936], [5.517, 6.843, 15.677], [6.747, 3.096, 17.537], [4.441, 9.648, 13.91], [4.661, 4.557, 15.39], [9.621, 0.644, 18.879], [8.575, 3.009, 12.034], [9.616, 7.831, 16.817], [6.426, 6.453, 11.667], [5.98, 1.148, 14.085], [8.375, 3.59, 18.907], [2.347, 1.569, 13.697], [0.761, 1.201, 14.101], [1.216, 5.441, 13.029], [3.062, 4.342, 18.516], [0.904, 2.942, 12.156]]}, "structure_after_r2SCAN": {"cell_angstrom": [10.5, 10.5, 28.0], "elements": "O Si Si O O Si Si O O Si O O O O O O Si Si O O O O O Si O O O O O Si O O Si Si Si O O O O O Si O Si O O Si O Si O O O O O O Si Si Si O Si O Si O O O O O Si Si Si O O O O O Hf O O O O O Hf O Hf O Hf O O O O Hf O O O O O Hf O Hf Hf O Hf O O Hf Hf O O O O Hf O O Hf O O Hf Hf O Hf Hf O Hf Hf O O O Hf O O O O Hf O Hf O O Hf Hf O O O O O O O O O Be O Th Be Be Be O O O Th Be O O O Be", "tags": "100010010110110111110011000011111010011100101100100110011100101100100111222212212121221211222221122221211212112212211212111111212112211222111111111111111111111111", "positions_angstrom": [[2.117, 6.445, 10.384], [0.858, 0.258, 6.492], [0.683, 7.931, 6.144], [0.767, 7.976, 7.774], [8.777, 2.819, 10.544], [5.648, 7.048, 6.398], [1.409, 3.101, 6.557], [4.015, 5.334, 12.357], [6.904, 7.275, 5.346], [3.999, 1.294, 11.362], [10.228, 10.215, 11.917], [8.52, 2.298, 8.019], [4.782, 2.542, 12.093], [1.136, 2.705, 10.722], [2.857, 6.079, 7.864], [2.93, 0.621, 12.379], [2.796, 4.73, 13.305], [6.505, 0.126, 10.409], [9.092, 5.636, 12.019], [2.098, 8.957, 9.941], [10.346, 3.455, 6.299], [1.143, 9.414, 5.61], [5.489, 5.509, 16.362], [0.217, 8.752, 17.719], [4.306, 6.373, 5.743], [8.108, 4.556, 6.798], [7.948, 8.412, 7.431], [8.141, 2.042, 5.546], [8.648, 7.972, 11.22], [7.718, 2.644, 9.386], [9.872, 5.205, 14.681], [2.431, 8.988, 14.5], [4.853, 6.433, 11.448], [8.178, 8.204, 5.81], [9.208, 9.478, 10.957], [1.36, 10.481, 8.015], [1.685, 6.778, 5.616], [3.392, 1.637, 9.918], [6.305, 9.375, 9.411], [1.53, 9.431, 17.005], [8.206, 0.493, 6.1], [6.148, 6.028, 7.547], [5.959, 2.655, 13.212], [6.993, 0.261, 7.195], [4.198, 9.618, 16.422], [2.346, 7.872, 11.13], [1.627, 2.932, 8.144], [8.802, 3.104, 6.623], [9.928, 9.414, 9.504], [5.395, 8.51, 7.128], [6.852, 3.969, 9.049], [1.337, 8.133, 12.31], [4.635, 6.196, 9.867], [9.749, 0.4, 6.614], [2.838, 5.842, 6.27], [2.263, 2.805, 9.615], [8.049, 6.5, 10.987], [5.687, 3.537, 14.584], [6.639, 9.308, 7.863], [1.596, 1.596, 5.924], [10.212, 5.103, 13.063], [2.412, 4.269, 5.984], [5.169, 0.108, 11.354], [6.554, 1.541, 9.681], [9.667, 7.594, 5.621], [8.064, 9.692, 5.105], [3.164, 5.698, 9.389], [0.899, 9.18, 8.865], [7.376, 5.182, 8.115], [8.108, 6.061, 9.4], [2.276, 3.158, 13.1], [3.147, 4.148, 9.726], [4.758, 6.544, 20.96], [4.428, 8.293, 22.771], [3.28, 10.044, 22.345], [7.237, 4.794, 22.724], [10.219, 3.792, 16.995], [9.681, 8.297, 22.768], [7.28, 10.047, 20.765], [3.846, 7.18, 17.936], [0.616, 1.294, 21.238], [7.138, 10.512, 16.595], [5.872, 4.793, 21.246], [6.961, 7.457, 16.276], [3.282, 3.043, 22.342], [1.985, 4.799, 22.721], [6.735, 9.027, 14.051], [7.286, 6.538, 20.763], [0.454, 1.545, 19.098], [7.126, 10.257, 18.651], [4.756, 3.044, 20.952], [4.754, 10.047, 20.96], [10.007, 6.547, 20.955], [1.983, 1.294, 22.711], [9.68, 4.799, 22.771], [3.118, 0.774, 16.639], [3.435, 1.074, 14.73], [8.536, 6.544, 22.348], [5.871, 1.296, 21.25], [9.678, 1.29, 22.766], [8.534, 3.045, 22.353], [8.438, 1.329, 18.892], [2.03, 3.048, 20.758], [6.729, 1.911, 15.794], [2.323, 6.218, 18.694], [7.286, 3.044, 20.767], [1.483, 2.128, 16.472], [10.006, 3.048, 20.963], [3.321, 4.849, 14.809], [7.992, 9.004, 15.458], [10.0, 10.044, 20.95], [7.239, 8.294, 22.717], [4.907, 2.965, 18.407], [2.03, 10.041, 20.758], [2.035, 6.544, 20.758], [1.596, 3.02, 18.348], [6.432, 6.461, 18.038], [4.425, 1.298, 22.77], [0.746, 9.685, 13.496], [3.282, 6.543, 22.346], [8.358, 5.684, 17.837], [10.484, 2.673, 15.125], [10.057, 5.836, 16.599], [0.669, 4.784, 19.117], [4.831, 1.976, 16.664], [9.695, 9.172, 14.51], [0.621, 4.798, 21.244], [6.409, 8.334, 18.938], [1.987, 8.296, 22.715], [8.752, 1.984, 15.414], [1.498, 6.392, 16.816], [8.534, 10.043, 22.347], [7.236, 1.298, 22.726], [3.038, 7.992, 16.172], [5.826, 1.201, 19.135], [4.427, 4.79, 22.765], [0.62, 8.298, 21.24], [5.868, 8.295, 21.246], [3.188, 1.779, 18.485], [4.542, 7.509, 14.884], [5.975, 4.741, 19.116], [0.796, 7.898, 18.991], [9.527, 9.786, 18.16], [7.371, 3.139, 12.709], [3.966, 7.854, 11.731], [7.877, 10.395, 11.165], [10.117, 3.42, 12.887], [5.703, 6.842, 15.579], [6.902, 3.108, 17.405], [4.6, 9.66, 13.818], [4.764, 4.598, 15.293], [9.784, 0.654, 18.75], [8.664, 3.062, 11.987], [9.765, 7.82, 16.724], [6.49, 6.454, 11.632], [6.113, 1.18, 13.961], [8.545, 3.565, 18.771], [2.47, 1.574, 13.636], [0.888, 1.228, 14.01], [1.308, 5.44, 12.964], [3.232, 4.362, 18.39], [0.999, 2.898, 12.159]]}, "run_times": ["melt and quench of 2 cells with the learned potential PET-MAD, 64 runs (162 atoms): 2,350 to 7,315 s each on 4 vCPUs (AMD EPYC, Intel Xeon).", "r²SCAN relaxation, 128 runs (162 atoms): 141 to 1,270 s each on 16 vCPUs (AMD EPYC, Intel Xeon).", "HSE06 single point, 4 runs (162 atoms): 645 to 1,052 s each on 16 vCPUs (AMD EPYC, Intel Xeon)."]}